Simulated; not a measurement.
{"formula": "CsTbCdSe3", "space_group": "Cmcm", "property": "relaxed structure and ground state", "method": {"name": "rVV10", "program": "VASP 6.6.1", "in_general": "The crystal is relaxed with density functional theory in VASP, a plane-wave PAW code, using rVV10, a nonlocal van der Waals functional, with spin. DFT starts from a learned potential's guess (PET-MAD or PET-OMat) where that lies near the starting structure, and from the starting structure too where the guess goes far. A few collinear magnetic orders are tried wherever a moment survives, and the relaxation keeps the starting symmetry unless such an order lowers it. All this is at 0 K, for perfectly ordered crystals, without zero-point energy, spin–orbit coupling or a Hubbard U. VASP gives the energies, forces and stresses, and our own optimiser moves the atoms and the cell, with the stress corrected for the finite cutoff.", "caveats": ["Holding 4f in the core can leave false steps in formation energy against La and Lu, which keep it in the valence. We haven't measured them in rVV10. A frozen 4f shell overstates the lanthanides' contraction. In our r²SCAN tests against measured cells, insulators' volumes were typically 2% too large with Pr or Nd and 1 to 2% too small with Dy to Tm, against 0.5% too large with Y, La or Lu.", "Our PAW files hold the 4f electrons of Tb in the core, as those of a trivalent ion, so its 4f moments and levels are left out unless a method treats that shell by name."]}, "notes": ["Tb is calculated as trivalent, with its 4f electrons held in the core, so their moment and levels are left out.", "Holding 4f in the core can leave false steps in formation energy against La and Lu, which keep it in the valence. We haven't measured them in rVV10. A frozen 4f shell overstates the lanthanides' contraction. In our r²SCAN tests against measured cells, insulators' volumes were typically 2% too large with Pr or Nd and 1 to 2% too small with Dy to Tm, against 0.5% too large with Y, La or Lu."], "values": {"volume_Å3_per_atom": 32.03, "density_g_per_cm3": 5.54, "formation_energy_eV_per_atom": -1.363, "band_gap_eV": 1.81, "least_direct_gap_eV": 1.81, "magnetic_order_without_4f_moments": "none"}, "structure": {"cell": {"a": 4.317, "b": 15.846, "c": 11.237}, "sites": [["Cs", "4c", 0, 0.2569, 0.25], ["Tb", "4a", 0, 0, 0], ["Cd", "4c", 0, 0.5441, 0.25], ["Se", "4c", 0, 0.9389, 0.25], ["Se", "8f", 0, 0.3765, 0.5436]], "relaxed_in": "rVV10", "starting_structure": "a measured one from the Crystallography Open Database", "before_relaxation": {"space_group": "Cmcm", "cell": {"a": 4.261, "b": 15.832, "c": 11.11}, "sites": [["Cs", "4c", 0, 0.2574, 0.25], ["Tb", "4a", 0, 0, 0], ["Cd", "4c", 0, 0.5416, 0.25], ["Se", "4c", 0, 0.9402, 0.25], ["Se", "8f", 0, 0.3793, 0.546]]}}, "measured": ["Measured at 153 K: a = 4.261 Å, b = 15.832 Å and c = 11.110 Å (Mitchell et al., Inorganic Chemistry, 2003; COD 4313793). The relaxed volume is 2.6% larger. In the measured cell, the relaxed fractional coordinates put every atom within 0.06 Å of its measured place."], "notes_on_the_results": {"notes": ["Relaxed CsTbCdSe₃: space group Cmcm, 12 atoms in the primitive cell, 32.03 Å³ per atom, 5.54 g/cm³", "Neighbours: Cs has 8 Se (2 at 3.60, 2 at 3.80 and 4 at 3.81 Å). Tb has 6 Se (4 at 2.95 and 2 at 2.97 Å) [TbSe₆ octahedron, angles 86 to 94°]. Cd has 4 Se (2 at 2.64 and 2 at 2.73 Å) [CdSe₄ tetrahedron, angles 105 to 123°]. Se1 has 2 Cd at 2.73 Å, 2 Tb at 2.97 Å and 2 Cs at 3.60 Å. Se2 has 1 Cd at 2.64 Å, 2 Tb at 2.95 Å and 3 Cs (1 at 3.80 and 2 at 3.81 Å). The shortest Tb–Cd distance is 3.61 Å.", "Formation energy: −1.363 eV per atom, from bcc Cs (space group Im-3m), hcp Tb (space group P6_3/mmc), hcp Cd (space group P6_3/mmc) and trigonal Se (space group P3_121).", "Magnetism: no moments survive from a start with parallel spins. Tb's 4f moment is left out, since its 4f electrons are held in the core.", "Band gap (rVV10): 1.81 eV, direct, at Γ."]}, "run_times": {"this_calculation": ["VASP, rVV10 single point, 2 runs (12 atoms): 81 s (20 k-points, spin-polarised, light settings) and 2.0 min (81 k-points) on 16 vCPUs (AMD EPYC).", "The learned potential PET-OMat, finite-difference Hessian to precondition DFT's relaxation (12 atoms): 7 s on 4 vCPUs (AMD EPYC).", "VASP, rVV10 relaxation (12 atoms, 20 k-points, 4 steps): 2.9 min on 16 vCPUs (AMD EPYC).", "VASP, rVV10 single point with band energies (12 atoms, 24 k-points, bands at 53 k-points): 2.0 min on 16 vCPUs (AMD EPYC).", "Together these used 2.2 vCPU-hours."]}}